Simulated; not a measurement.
{"formula": "RbAu5", "space_group": "P6/mmm", "property": "Bader charges", "method": {"name": "r²SCAN, with Bader's analysis of the density", "program": "our DFT code", "known_error": "In our tests on over 100 crystals, our DFT code's and VASP's mean charges of an element differed by 0.01 e in the median, and by about 0.3 e at most, in perchlorates, where our DFT code's match a calculation with all the electrons."}, "notes": ["A Bader charge is not an oxidation state: in a salt it's usually smaller, and in an alloy it also counts how the atoms share the space.", "Our own script averages the atoms' charges, and gives any maximum of the density on a bond between two like atoms of a non-metal or metalloid to those atoms.", "Electrons between the atoms, as in an electride, count as an atom's unless the density has a maximum there.", "The values leave out spin–orbit coupling."], "values": {"mean_charges_e": {"Rb": 0.77, "Au": -0.15}, "mean_basin_volumes_Å3": {"Rb": 23.0, "Au": 21.8}}, "structure": {"cell": {"a": 5.843, "c": 4.461}, "sites": [["Rb", "1a", 0, 0, 0], ["Au", "2c", "1/3", "2/3", 0], ["Au", "3g", 0.5, 0, 0.5]], "relaxed_in": "r²SCAN", "starting_structure": "a measured one from the Crystallography Open Database"}, "ground_state": {"method": "r²SCAN", "program": "our DFT code", "energy_above_hull_meV_per_atom": 0, "magnetic_order": "none"}, "run_times": {"this_property": ["Our DFT code, r²SCAN single point with Bader charges (6 atoms, 891 k-points): 14 s on 4 vCPUs (AMD EPYC)."]}}